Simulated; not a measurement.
{"formula": "Lu2PbAt2", "space_group": "P-3m1", "property": "spin–orbit splittings at the band edges", "method": {"name": "r²SCAN with spin–orbit coupling", "program": "dft", "known_error": "In our tests on 11 semiconductors with no atom heavier than tellurium, r²SCAN's split-off energies were typically 5% under the measured ones (in Carrier and Wei, arXiv:cond-mat/0403409), while its gaps are usually too narrow, and its spin splittings have had only one test against measurement (Sakano et al., arXiv:1205.3005)."}, "notes": ["The bands, and so the gap, were made self-consistent with spin–orbit coupling, with no atom moved.", "The remaining notes are on the crystal's structure and ground state.", "Nearly all the compounds of At from which the hull is built are copies of like elements' compounds, so a missing competing phase is likelier than usual.", "Spin–orbit coupling, left out unless a result names it, is strong in At. In our r²SCAN tests it raised four astatides' formation energies by 0.2 eV per At atom, lowered KAtF₄'s by as much, and narrowed the astatides' gaps by up to 0.9 eV.", "Without spin–orbit coupling, the gap in r²SCAN+rVV10 of a compound of Pb, Bi or Po can be far wider than the real one, as it is in PbTe and Bi₂Te₃.", "With spin–orbit coupling a gap in r²SCAN+rVV10 is usually too narrow, so it needn't be nearer the real one than the gap without."], "structure": {"cell": {"a": 4.356, "c": 10.761}, "sites": [["Pb", "1a", 0, 0, 0], ["Lu", "2d", "1/3", "2/3", 0.1499], ["At", "2d", "1/3", "2/3", 0.6635]], "relaxed_in": "r²SCAN+rVV10", "starting_structure": "a guess, made by putting other elements into a known structure and scaling its cell"}, "values": {"r²SCAN_gap_without_the_coupling_eV": 0.27, "r²SCAN_gap_with_the_coupling_eV": 0.0}, "ground_state": {"method": "r²SCAN+rVV10", "program": "dft", "energy_above_hull_meV_per_atom": 6, "magnetic_order": "none"}, "notes_on_the_results": {"notes": ["With the coupling any gap is under 0.05 eV in this functional, so there are no band edges to tell of.", "The remaining notes are on the crystal's structure and ground state.", "Spin–orbit coupling takes the ground state's density of states at the Fermi level from 0.00 to 0.10 per eV per atom."]}, "run_times": {"this_property": ["r²SCAN single point, 2 runs (5 atoms): 6 s (81 k-points) and 9 s (243 k-points) on 4 vCPUs (AMD EPYC).", "r²SCAN single point with band energies, 2 runs (5 atoms, 144 k-points): 9 s (bands at 8 k-points) and 22 s (bands at 70 k-points) on 4 vCPUs (Intel Xeon).", "r²SCAN+SOC single point with band energies (5 atoms, 72 k-points, with a search for the band edges over many further k-points): 2.2 min on 16 vCPUs (Intel Xeon).", "Together these used 39 vCPU-minutes."]}}